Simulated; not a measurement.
{"step": "Ru(EtCp)2* → Ru(cyclo[C(CHCH3)CHCHCHCH])(EtCp)* + H*", "covered_by": "Al*, 24 in the cell, or 14.9 a nm²", "abbreviations": {"EtCp": "ethylcyclopentadienyl, C7H9"}, "face": "RuAl(100)", "about": "Part of a network of reactions for the thermal atomic layer deposition of RuAl on itself. The slab was cut from the crystal at rev-vdW-DF2's lattice (a = 2.993 Å), and is 8.8 Å thick, with its lowest 57% of atoms held and Al outermost. In rev-vdW-DF2 it had the lowest surface energy of 8 endings of 5 low-index faces that aren't polar, each in its smallest cell, at chemical potentials midway between those of the film's equilibria with its two neighbouring solids. In rev-vdW-DF2's tests of this slab with Cl, CO and an adatom, a finer k-mesh than the energies' moved an energy of adsorption by up to 0.02 eV (0.9%), a wider cell (where the site was the same) by 0.02 eV (0.9%), and more held layers by 0.02 eV (1.2%), where the percentages are of those energies' mean size.", "method": "Plane-wave PAW DFT in our DFT code. rev-vdW-DF2 made the structures and vibrations, from starts that learned potentials proposed, and r²SCAN+rVV10, optB88-vdW and RPBE are single points on those structures. optB88-vdW is close kin to rev-vdW-DF2, so their agreement shows little. RPBE has no dispersion, so it binds large fragments too weakly, to the slab and to each other. A star marks what is adsorbed. Energies are electronic, with no zero-point energy unless they say so. PET-MAD ran with D3 dispersion. The slab is Al72Ru54, with its lowest 72 atoms held, in a cell of 1.61 nm² by 32.5 Å, with a dipole correction. Its k-mesh is 2×2 shifted for structures and 3×3 for energies, which are extrapolated from a Gaussian smearing of 0.2 eV. Each energy had a search for lower electronic states. rev-vdW-DF2's also tested for a magnet, and the other methods have spin only where it found one. In a bond or a structure the slab's atoms are marked (s) and the layer's (l), and z is from the slab's highest atom under the layer alone. Atoms count as bonded within 1.22 times the sum of their covalent radii plus 0.1 Å, and hollows of different stacking aren't told apart. Wavenumbers are with the slab held still, so by the reduced mass the stretch of a bond to one of its atoms is too low, by up to about half where that atom is much the lighter. The layer is held still too, so the stretch of a heavy atom's bond to one of its light atoms can be several times too low. The layer serves as the surface. Its atoms stay near their places in the lowest arrangement found in which all touch the slab, and none of the slab's moves by over about 1.8 Å. Each energy is taken against that layer alone. Whatever the equation names is added to the whole layer. Whether such a layer would form, or last at a process's temperature, isn't tested here. Each reactant and product is at its lowest found, in a cell of its own with the whole layer. But Ru(EtCp)2* was sought by landing the free molecule, so a lower form may lie behind a barrier. A path may pass through such a form, and the values still count from the given one.", "the_layer_alone_in_rev-vdW-DF2": {"copies_by_their_bonds": {"Al to 4 Al and 1 Ru": 12, "Al to 4 Al": 6, "no bond to the slab": 6}, "contacts_of_bonding_length_between_copies": {"Al–Al": 60}}, "search": "The learned potential PET-MAD began 18 scans and 40 guesses with the bonds half made, and refined the lowest. DFT tried 3 of its lowest paths, and a lower one may exist. Moves between sites are taken to be faster than the step.", "known_errors": ["Against 15 barriers of small molecules on Ru, Rh, Ir and NiAl, derived from measurements (three are those of functionals that match molecular beams, one of them RPBE), the mean absolute error was 0.41 eV (46% of the mean size) in rev-vdW-DF2, 0.50 (55%) in r²SCAN+rVV10, 0.35 (39%) in optB88-vdW and 0.16 (18%) in RPBE. On average rev-vdW-DF2 put the 7 from the gas 0.56 eV (77%) too low, the 5 splittings on the surface 0.29 eV (31%) too low and the 3 recombinations 0.28 eV (22%) too high. In rev-vdW-DF2, 29 differences between them of over 0.2 eV (0.87 on average) were 58% off, and 86% had the right sign. So rev-vdW-DF2 missed our pass mark (0.2 eV and 25%, with differences under 50% off and 85% right in sign). RPBE met it. Trends between faces are barely tested. No measured case had a halogen, a precursor or a large ligand, or was on Mo or a silicide.", "In all 26 whole reactions that were checked against tabulated enthalpies (of metal halides, carbonyls and RuO₄), all four methods put the way from the gaseous precursor to the film too far uphill, by a mean 1.6 to 1.9 eV a molecule (47% to 57% of the mean size). Their spread doesn't show this error, and how it's shared among the steps is unknown.", "That check is of clean faces. Among spectators only two values were checked, water's binding among O on Ru and CO's barrier to burning among O on Rh (with 0.44 of a layer, against the measured 0.5), and the mean absolute error was 0.18 eV (20% of the mean size) in rev-vdW-DF2, 0.33 (37%) in r²SCAN+rVV10, 0.18 (21%) in optB88-vdW and 0.27 (30%) in RPBE. These are too few for a pass.", "A lower arrangement may exist. A fragment that is no step's reactant has seldom had such a start.", "Of 161 random states and tops on covered faces, a search twice as long from another seed found one lower by over 0.1 eV for 29 (18%), by 1.12 eV at most, and only a higher one for 25. It found one for 1 of the 2 that had none.", "In 14 random cases with no spin in the narrower cells, VASP's r²SCAN+rVV10 gave the saddles' heights over their two ends within 0.008 eV of this program's on average (1.0% of their mean size), and 0.04 eV at worst."], "outcome": "On the lowest proposed path DFT couldn't converge this step's saddle, so the barrier is only an estimate, which may be too high or too low. The top is no stationary point: DFT relaxed it with its reacting coordinates held where PET-MAD's path was highest, and with springs on any other bond within the adsorbate that was about to part. Its distances from the slab were held too, as a first relaxation slid away from that point or was otherwise unsound. ", "top_above_the_reactants_eV": {"clean": {"rev-vdW-DF2": 1.18, "r²SCAN+rVV10": 1.23, "optB88-vdW": 1.27, "RPBE": 1.53}}, "top_above_the_free_molecule_eV": {"clean": {"rev-vdW-DF2": 0.44, "r²SCAN+rVV10": 0.44, "optB88-vdW": 0.39, "RPBE": 1.82}}, "in_rev-vdW-DF2": {"apart": {"Ru(EtCp)2*": "no bond to the slab"}, "at_the_top": {"bonds_to_the_slab_Å": {"H24–Al(l)": [1.62], "C26–Al(l)": [2.13]}, "own_bonds_Å": {"C2–C6": 1.53, "Ru1–C9": 2.19, "C6–C9": 1.5, "Ru1–C10": 2.17, "C9–C10": 1.44, "Ru1–C12": 2.18, "C10–C12": 1.43, "Ru1–C14": 2.13, "C12–C14": 1.43, "Ru1–C16": 2.13, "C9–C16": 1.44, "C14–C16": 1.45, "C18–C22": 1.49, "Ru1–C25": 2.23, "C22–C25": 1.39, "Ru1–C26": 2.31, "C25–C26": 1.5, "Ru1–C28": 2.12, "C26–C28": 1.49, "Ru1–C30": 2.2, "C28–C30": 1.43, "Ru1–C32": 2.19, "C25–C32": 1.45, "C30–C32": 1.43}, "bader_charge_e": -0.88, "bader_charges_e": {"Ru1": 0.64, "C2": 0.03, "C6": 0.07, "C9": -0.08, "C10": -0.11, "C12": -0.1, "C14": -0.1, "C16": -0.11, "C18": 0.03, "C22": -0.01, "C25": -0.08, "C28": -0.14, "C30": -0.1, "C32": -0.11}, "work_function_eV": {"the_layer_alone": 4.27, "with_it": 3.55}, "wavenumbers_cm-1": "70i 4 24 34 42 61 71 81 88 112 133 157 174 189 220 226 260 335 368 373 395 409 429 447 460 481 512 538 581 596 610 612 653 685 763 768 781 791 801 808 814 826 848 866 869 885 893 959 966 973 984 1001 1028 1029 1036 1040 1043 1059 1067 1165 1185 1186 1211 1248 1269 1284 1296 1343 1344 1352 1362 1366 1371 1373 1412 1423 1427 1438 1448 1454 1480 1586 2827 2902 2905 2941 2949 2994 3002 3013 3024 3083 3109 3124 3125 3128 3136 3139 3151"}}, "notes": ["Ru(EtCp)2* is taken as it lands from the gas, with no full bond from its Ru to the slab. A form with one may be much lower, and may be the one in which it lands on another face.", "In RPBE the reactant lies above the free molecule at this structure, so barriers and rates from that state mean little there."], "doubts": ["Some of these results are doubtful; see the notes after them."], "notes_on_the_results": {"doubts": ["The layer itself may not last. In rev-vdW-DF2 a structure of it in which a copy rose out of contact with the slab lay 0.27 eV lower, and was set aside."]}, "run_times": ["a search for a fragment's layers with the learned potential PET-MAD (162 atoms): 1,801 s on 16 vCPUs (AMD EPYC).", "anneals by molecular dynamics, and relaxations with a learned potential, and not DFT (150 atoms): 136 s on one shared H100.", "relaxations with a learned potential, and not DFT (150 atoms): 1 s on one shared H100.", "rev-vdW-DF2 relaxation of a slab in our DFT code, 4 runs (150 atoms): 68 to 233 s each on 16 vCPUs (AMD EPYC, Intel Xeon).", "rev-vdW-DF2 single point on a slab in our DFT code, with a search for lower electronic states, 3 runs (150 atoms): 96 to 552 s each on 16 vCPUs (AMD EPYC, Intel Xeon).", "a search for a fragment's poses with the learned potential PET-MAD (183 atoms): 2,220 s on 16 vCPUs (AMD EPYC).", "a search for a step's saddles with the learned potential PET-MAD (183 atoms): 2,832 s on 16 vCPUs (Intel Xeon).", "rev-vdW-DF2 search for a saddle and its ends in our DFT code, with the learned potential PET-MAD choosing the steps, 2 runs (183 atoms): 6,327 to 38,722 s each on 16 vCPUs (AMD EPYC, Intel Xeon).", "r²SCAN+rVV10 single point on a slab in our DFT code, with a search for lower electronic states, 2 runs (150 to 183 atoms): 295 to 1,093 s each on 16 vCPUs (AMD EPYC, Intel Xeon).", "optB88-vdW single point on a slab in our DFT code, with a search for lower electronic states, 2 runs (150 to 183 atoms): 250 to 342 s each on 16 vCPUs (Intel Xeon).", "RPBE single point on a slab in our DFT code, with a search for lower electronic states, 2 runs (150 to 183 atoms): 125 to 128 s each on 16 vCPUs (Intel Xeon).", "rev-vdW-DF2 relaxation of a held top in our DFT code, with the learned potential PET-MAD choosing the steps (183 atoms): 865 s on 16 vCPUs (Intel Xeon).", "a run of our DFT code that needed more memory (183 atoms): 417 s on 16 vCPUs (Intel Xeon).", "rev-vdW-DF2 single point on a slab in our DFT code, with a search for lower electronic states (183 atoms): 263 s on 32 vCPUs (AMD EPYC).", "rev-vdW-DF2 force constants of an adsorbate by finite differences in our DFT code, 6 runs (183 atoms): 1,219 to 3,793 s each on 16 vCPUs (AMD EPYC, Intel Xeon)."]}